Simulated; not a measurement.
{"formula": "ScInO3", "space_group": "R-3", "property": "point defect", "of": {"defect": "Mg on Sc's site"}, "method": {"name": "DD-RSH-CAM supercell at one k-point, with the atoms held where r²SCAN left them after a search in PBEsol, and corrected for its size", "program": "VASP 6.6.1, with our DFT code for the band gap and the permittivities, and pydefect 0.10.1 for the correction", "known_error": "Four deep acceptors' levels were 0.4 to 1.2 eV deeper than measured."}, "notes": ["Charges from +3 to −1 were calculated, in a supercell of 60 atoms whose images lie 9.6 Å apart. There, at one mean-value k-point, away from Γ, VASP relaxed 14 defect structures with PBEsol, and then, with r²SCAN, the best at each charge that the defect held. A relaxation stops, often at its first step in the second functional, once it is predicted to gain under 4 meV more in the first or 8 meV in the second, and that gain is counted. One that runs out of steps may have up to 50 meV left. The size correction (after Kumagai and Oba) uses a static permittivity of 14.4 to 16.0 by axis.", "Only the nearest neighbours are listed, so longer bonds may be left out.", "In our tests on nine oxides of Zn, Cd or main-group metals, DD-RSH-CAM's gap was always wider than the measured one, by 0.7 eV on average. So this gap may be too wide, and levels may lie nearer one edge or both than is given.", "The remaining notes are on the crystal's structure and ground state.", "The gap in r²SCAN is typically 20 to 30% too narrow, by our tests."], "caution": "Some of these results are doubtful; see the notes after them.", "values": {"host_band_gap_eV": 5.92, "stable_charges": null, "transition_levels": [{"charges": "+2/0", "above_valence_band_eV": null, "below_conduction_band_eV": null}, {"charges": "0/-1", "above_valence_band_eV": 1.76, "below_conduction_band_eV": 4.17}]}, "structure": {"cell": {"a": 5.418, "c": 14.408}, "sites": [["Sc", "6c", 0, 0, 0.1455], ["In", "6c", 0, 0, 0.3579], ["O", "18f", 0.0082, 0.3029, 0.7519]], "relaxed_in": "r²SCAN", "starting_structure": "a calculated one from the Open Quantum Materials Database"}, "ground_state": {"method": "r²SCAN", "program": "our DFT code", "energy_above_hull_meV_per_atom": 37, "magnetic_order": "none"}, "notes_on_the_results": {"notes": ["VASP then ran DD-RSH-CAM on five of the defect's structures and on the perfect cell, with the atoms held. Those are the states that were stable in r²SCAN or might become so, and the hybrid hasn't tested any other charge. The valence-band top is the perfect cell's highest level, moved by r²SCAN's step from its k-point to the true top, and the gap of 5.9 eV is DD-RSH-CAM's by our DFT code. DD-RSH-CAM's share of exact exchange falls from 100% at short range to 23% at long range, which is the inverse of the crystal's electronic permittivity, and is half way between at 0.3 Å.", "The study in r²SCAN has these doubts. The closed shell at a charge of +1 came out unstable beside a stable open one, from whose structure it wasn't started. So a lower form or spin of it may have been missed, and its energy and levels aren't settled. By this method a hole also traps itself in the perfect crystal, by 0.43 eV, so no more than the rest of its depth binds it to the defect. The hybrid ran only on its structures, so a level beside a charge of +1 isn't settled here either.", "As the Fermi level rises through the gap, the defect's charge seems to go from +2 to 0, then −1. (+2/0) isn't settled, and came out 1.28 eV above the valence-band top and 4.65 eV below the conduction-band bottom. It takes more than one electron at once (negative U), and there the charge +1 lies 0.48 eV higher. (0/−1) lies 1.76 eV above the valence-band top and 4.17 eV below the conduction-band bottom.", "Counting from the valence-band top, the study from r²SCAN's energies, in HSE06's gap of 4.9 eV, has (+2/0) unsettled at 0.24 eV; (0/−1) at 1.01 eV. That puts (0/−1) 3.86 eV below HSE06's conduction-band bottom. That study's energy at a charge of 0 isn't plain r²SCAN's, whose self-interaction tends to spread a carrier. The trapped hole's energy is taken from its orbital, as calculated in the same structure without that carrier. Not all of that study's levels are settled.", "At a charge of −1, it has 6 O at 2.07 to 2.21 Å, where Sc had 6 O at 2.07 to 2.19 Å. At a charge of 0, with one unpaired electron and 82% of the atoms' spin on one O, it has 6 O at 2.05 to 2.21 Å, where Sc had 6 O at 2.07 to 2.19 Å. At a charge of +2, with one unpaired electron and 93% of the atoms' spin on two O, it has 6 O at 1.91 to 2.27 Å, where Sc had 6 O at 2.07 to 2.19 Å, and lies 0.5 Å off the site, and 2 O atoms have moved 0.7 to 0.8 Å towards the defect's site, and two O have formed a bond of 1.38 Å.", "At a charge of +2, DD-RSH-CAM leaves a force of 2.5 eV/Å, net of any in the perfect cell, on an atom, so that state might gain up to some tenths of an eV by relaxing. With self-interaction taken out, the study in r²SCAN traps a hole 1.01 eV from the valence-band top, at a charge of 0. Methods can differ by half an eV or more on such a carrier, even on one structure."]}, "run_times": {"this_property": ["Our DFT code, r²SCAN DFPT permittivity and Born charges with their ground state (10 atoms, 98 k-points, further k-points of its own for the field's response): 8 s on 16 vCPUs (AMD EPYC).", "Our DFT code, RPA@r²SCAN dielectric matrix at one q-point with its ground state (10 atoms, 4 k-points, 1,096 empty bands, 150 eV screening cutoff): 15 s on 16 vCPUs (AMD EPYC).", "Our DFT code, DD-RSH-CAM single point (10 atoms, 50 k-points): 16 s on 16 vCPUs (Intel Xeon).", "Our DFT code, DD-RSH-CAM's screened stand-in single point with band energies (10 atoms, 50 k-points, bands at 2 k-points): 34 s on 16 vCPUs (AMD EPYC).", "Our DFT code, r²SCAN single point (10 atoms, 98 k-points): 6 s on 4 vCPUs (Intel Xeon 6975P-C).", "Our DFT code, HSE06 single point with band energies (10 atoms, 50 k-points, bands at 2 k-points): 25 s on 16 vCPUs (AMD EPYC).", "Our DFT code, r²SCAN single point with band energies (10 atoms, 196 k-points, bands at 4 k-points): 4 s on 4 vCPUs (AMD EPYC 9R45).", "Our DFT code, r²SCAN DFPT Γ-point phonons, permittivity and Born charges with their ground state (10 atoms, 98 k-points, further k-points of its own for the field's response): 34 s on 4 vCPUs (Intel Xeon Platinum 8488C).", "pydefect, finite-size charge corrections, 25 runs: 2 to 3 s each on 4 vCPUs, summing to 55 s.", "Its runs, timed or not, include those on the perfect crystal, and the semilocal search for the defect's structures."]}}